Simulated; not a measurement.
{"formula": "Hf4SiAs", "space_group": "P4/mcc", "property": "optical response and colour of a metal", "method": {"name": "r²SCAN", "program": "dft", "known_error": "In our tests on 21 metals, its reflectance near 633 nm missed the measured one by 4 percentage points in the median, but by 19 to 28 in copper, TiN and AuAl₂, and in an earlier test by 38 in VN."}, "notes": ["The spectrum is that of independent particles, without local fields or spin–orbit coupling. The free electrons' damping isn't calculated, but taken as 0.1 eV. The transitions between bands are smeared by 0.1 eV, and their lifetimes, which would smooth peaks and dips, are left out.", "A reflectance is a flat surface's at normal incidence, and the colour is that of its mirror reflection in daylight. They and ε are means over polarisations. The film is free-standing and has that mean ε, and the sunlight is AM1.5G. The sphere is far smaller than the wavelength, and a value for a range is a mean over photon energy.", "The lowest plasmon is taken as the first energy at which ε₁ rises through zero with an ε₂ under 2, or under 5 if that zero is sharp. The strongest peak of energy loss can lie far higher. Over 8 eV ε₁ often grazes zero, so the plasmon can be many eV wide, and another zero could have counted. Its energy hasn't been tested against measurement."], "values": {"unscreened_plasma_energy_of_free_electrons_eV": 3.8, "least_unscreened_plasma_energy_over_polarisations_eV": 2.28, "polarisation_of_plasmon_and_onset": "along c", "lowest_plasmon_eV": 18.91, "interband_onset_eV": null, "reflectance_percent": {"450 nm": 45, "550 nm": 52, "633 nm": 52, "650 nm": 52}, "permittivity_at_633_nm": {"ε1": 4.4, "ε2": 21}, "interband_ε2": {"0.5 eV": 47, "0.75 eV": 32, "1 eV": 23, "1.25 eV": 22, "1.5 eV": 22, "2 eV": 20, "3 eV": 16, "5 eV": 9.7}, "colour_CIELAB": {"L*": 77, "a*": -1, "b*": 6, "C*": 6}, "sunlight_absorbed_by_an_opaque_piece_percent": 46, "daylight_through_a_10_nm_film_percent": 23, "width_of_hyperbolic_range_eV": 0.0, "absorption_of_a_small_sphere_in_water_um2_per_um3": {"400 to 700 nm": 13, "700 to 1350 nm": 4.8}, "mean_interband_ε2_from_800_to_2500_nm": 27}, "structure": {"cell": {"a": 6.511, "c": 5.304}, "sites": [["Hf", "8m", 0.154, 0.3393, 0], ["Si", "2a", 0, 0, 0.25], ["As", "2c", 0.5, 0.5, 0.25]], "relaxed_in": "r²SCAN", "starting_structure": "a calculated one from the Alexandria database"}, "ground_state": {"method": "r²SCAN", "program": "dft", "energy_above_hull_meV_per_atom": 14, "magnetic_order": "none"}, "notes_on_the_results": {"notes": ["The free electrons' plasma energy is 3.80 eV (2.3 across c and 5.7 along c). The plasmon is given for light polarised along c, where the crystal conducts best. That polarisation's ε₁ first rises through zero at 2.52 eV, but with an ε₂ of 12 that is too damped to count as a plasmon. The lowest zero that is sharp, or has little loss, is the plasmon at 18.91 eV.", "Up to 8 eV, the mean ε₂ of the transitions between bands has a local peak of 11 at 6.6 eV. For light polarised along c, the ε₂ of the transitions between bands is already over 1 at 0.3 eV, the lowest energy that is looked at, so no onset is given. A clear window, in which it stays under 1 just above the plasmon, is looked for only where the plasmon lies under 5 eV.", "At 633 nm, by axis, ε is 7.4 + 22i across c and −1.5 + 18i along c. Depending on the polarisation, it reflects 51% across c and 53% along c, a contrast of 2 points.", "The absorption of a small sphere of it in water has no strong, clear peak between 0.5 and 5 eV, but rises to 46 μm² per μm³ by 5 eV. The sphere's plasmon needs ε₁ near −3.5 and a small ε₂.", "From 0.37 eV to 2.52 eV, ε₁ is negative for one polarisation and positive for another, and that is the widest of several such stretches. But to count as hyperbolic it has to be larger in size than ε₂ in both, and no such range is 0.05 eV wide. Within that stretch it comes nearest at 1.12 eV, where ε is 16 + 23i across c and −19 + 21i along c."]}, "run_times": {"this_property": ["r²SCAN single point with independent-particle optics (12 atoms, 256 k-points, 232 bands, k·p interpolation between the k-points): 4.9 min on 4 vCPUs (Intel Xeon)."]}}